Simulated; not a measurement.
{"material": "ZrZn₂ on ZnO(10-10)", "family": "contacts to zinc oxide and gallium oxide", "design": {"semiconductor": "ZnO", "face": "(10-10)", "contact": "ZrZn2"}, "name": "ZrZn₂ on ZnO(10-10)", "semiconductor": "ZnO", "semiconductor_face": "(10-10)", "contact": "ZrZn2", "contact_structure": "relaxed from COD 1540924", "contact_space_group": "Fd-3m", "spin": "none, so any magnetic order is left out", "terminating_element": null, "segregated_element": null, "method": "Periodic cells of alternating semiconductor and contact, each with two interfaces and its own orientation of the contact, which takes the strain. The learned potential PET-MAD chose each cell's endings and arrangement. Our DFT code then relaxed all but the semiconductor's middle in r²SCAN (PAW, 480 eV). A barrier joins r²SCAN's Fermi level to the bulk's HSE06 band edges through the electrostatic potential in that middle, with spin–orbit coupling in the valence edge. It and the interface energy are means of the cell's two interfaces. The interface energy is against the bulk semiconductor and the strained contact, whose strain energy is the learned potential's, at the chemical potentials given, which are in the middle of any range that is left free, and against the pure element for any added atoms. That with no reservoir has each cell at the potentials that favour it least, of those that the two crystals allow. A relaxation has settled once its forces are under 0.12 eV/Å and the next step promises under 0.03 eV, or once they are under 0.35 eV/Å and two steps have gained under 0.03 eV.", "check_against_measurements": {"summary": "This method failed its comparison with measurements on such contacts. Against published electron barriers of 28 contacts on ZnO and β-Ga₂O₃, it was 0.57 eV off (root mean square), and 0.28 eV too low on average. The difference between two contacts was 0.75 eV off, which is worse than the 0.25 eV of predicting none, as it makes barriers vary with the metal far more than measured ones do. Compounds and interface energies are unchecked. That comparison came before the search was made to favour stoichiometric faces, and a rerun of most of its cases was still worse than predicting none. The calculated gaps of ZnO and β-Ga₂O₃ are only 2.50 and 4.19 eV, against a measured 3.35 (as quoted in Allen's thesis, University of Canterbury, 2008) and 4.88 (as quoted by Mock et al., Physical Review B 96, 245205, 2017), so hole barriers are probably too low. So these values are this method's, and aren't known to be a real contact's.", "properties": {}}, "notes": ["every interface is clean and at 0 K; the search lets the outer 3 to 4 Å of each crystal mix, which for a reactive metal can take up most or all of the contact, as that may be only 11 Å thick", "the search is short and can miss the lowest arrangement, and the barriers have no image lowering or band bending", "the k-mesh is shifted to leave out the zone's centre, so states at a band's very edge aren't sampled; a negative barrier means that the Fermi level lies in the band, and its size is rough", "VASP supplied the band edges' small steps from the k-mesh to the true extrema, and the spin–orbit shift", "in choosing the cells, any more or less O than a stoichiometric face has was priced at whichever end of the semiconductor's range of chemical potentials favours it least"], "caution": "Some of these results are doubtful; see the notes after them.", "electron_barrier_eV": -0.41, "hole_barrier_eV": 2.91, "hse06_band_gap_eV": 2.5, "interface_energy_J_per_m2": -0.51, "interface_energy_with_no_reservoir_J_per_m2": -0.04, "values_are": "means over the cells", "cells_without_a_result": 0, "barrier_standard_error_eV": 0.27, "barrier_standard_error_is": "from the 0.27 eV by which such a contact's cells usually scatter", "chemical_potentials_against_the_elements_eV": {"Zn": -0.25, "O": -3.02, "Zr": -0.5}, "cells": [{"contact_face": "(100)", "contact_strains_percent": [0.7, -6.4], "area_angstrom2": 50.8, "formula": "O49Zn73Zr18", "electron_barrier_eV": -0.41, "hole_barrier_eV": 2.91, "interface_energy_J_per_m2": -0.51, "rough_electron_barriers_at_the_semiconductors_upper_and_lower_faces_from_the_field_in_its_middle_eV": [-0.31, -0.51], "k_mesh": [6, 4, 1], "largest_force_eV_per_angstrom": 0.085, "relaxation_settled": true, "thickest_mixed_layer_angstrom": 2.2, "contact_atoms": 45, "contact_atoms_over_3.6_angstrom_from_the_semiconductors": 24, "structure_from_the_learned_potential": {"lattice_angstrom": [[0.0, 5.226, 0.0], [-9.716, 0.0, 0.0], [-1.886, 0.765, 36.961]], "species": ["Zn", "Zn", "Zn", "Zn", "Zr", "Zr", "Zn", "Zn", "Zn", "Zn", "O", "O", "Zr", "O", "O", "Zr", "Zn", "O", "Zn", "Zn", "O", "O", "O", "O", "O", "Zn", "Zn", "Zn", "Zn", "O", "Zn", "O", "Zn", "O", "Zn", "O", "Zn", "O", "Zn", "O", "Zn", "O", "Zn", "O", "Zn", "O", "Zn", "O", "Zn", "O", "Zn", "O", "Zn", "O", "Zn", "O", "Zn", "O", "Zn", "O", "Zn", "O", "Zn", "O", "Zn", "O", "Zn", "O", "Zn", "O", "Zn", "O", "Zn", "O", "Zn", "O", "Zn", "Zn", "Zn", "O", "O", "O", "O", "Zn", "Zn", "O", "Zn", "O", "Zn", "Zn", "O", "O", "Zn", "O", "O", "Zn", "O", "Zn", "Zn", "O", "Zr", "O", "O", "O", "Zr", "Zn", "Zn", "Zr", "Zn", "Zr", "Zn", "Zn", "Zn", "Zn", "Zr", "Zr", "Zn", "Zn", "Zn", "Zn", "Zr", "Zr", "Zn", "Zn", "Zn", "Zn", "Zr", "Zr", "Zn", "Zn", "Zn", "Zn", "Zr", "Zr", "Zn", "Zn", "Zn", "Zn", "Zr", "Zr"], "cartesian_positions_angstrom": [[-7.97, 2.634, -12.484], [-3.108, 2.645, -12.409], [-0.714, 2.587, -12.444], [-5.55, 2.655, -12.421], [-6.767, 5.226, -11.272], [-1.901, 0.056, -10.961], [-9.292, 3.929, -10.736], [-9.077, 1.346, -10.719], [-4.382, 1.256, -10.626], [-4.309, 3.879, -10.622], [-7.792, 4.405, -9.579], [-5.976, 0.868, -9.361], [-6.676, 2.746, -9.398], [-0.58, 0.847, -9.267], [-3.01, 0.951, -9.252], [-1.726, 2.557, -9.006], [-9.728, 5.179, -7.58], [-0.205, 3.179, -7.563], [-3.236, 5.199, -7.52], [-6.468, 0.038, -7.564], [-3.056, 3.208, -7.471], [-6.459, 3.214, -7.419], [-8.123, 0.608, -6.649], [-4.835, 0.594, -6.583], [-1.615, 0.601, -6.532], [-8.222, 2.596, -6.582], [-4.754, 2.574, -6.565], [-1.592, 2.528, -6.255], [-4.859, -0.003, -4.666], [-4.845, 3.235, -4.727], [-1.621, 0.034, -4.629], [-1.617, 3.304, -4.564], [-8.095, 0.013, -4.691], [-8.117, 3.244, -4.748], [-6.478, 2.62, -3.74], [-6.478, 0.64, -3.74], [-3.239, 2.62, -3.74], [-3.239, 0.64, -3.74], [0.0, 2.62, -3.74], [0.0, 0.64, -3.74], [-3.239, 0.008, -1.87], [-3.239, 3.253, -1.87], [0.0, 0.008, -1.87], [0.0, 3.253, -1.87], [-6.478, 0.008, -1.87], [-6.478, 3.253, -1.87], [-4.858, 2.62, -0.935], [-4.858, 0.64, -0.935], [-1.619, 2.62, -0.935], [-1.619, 0.64, -0.935], [-8.097, 2.62, -0.935], [-8.097, 0.64, -0.935], [-1.619, 0.008, 0.935], [-1.619, 3.253, 0.935], [-8.097, 0.008, 0.935], [-8.097, 3.253, 0.935], [-4.858, 0.008, 0.935], [-4.858, 3.253, 0.935], [-3.239, 2.62, 1.87], [-3.239, 0.64, 1.87], [0.0, 2.62, 1.87], [0.0, 0.64, 1.87], [-6.478, 2.62, 1.87], [-6.478, 0.64, 1.87], [0.0, 0.008, 3.74], [0.0, 3.253, 3.74], [-6.478, 0.008, 3.74], [-6.478, 3.253, 3.74], [-3.239, 0.008, 3.74], [-3.239, 3.253, 3.74], [-1.615, 2.626, 4.655], [-1.604, 0.647, 4.668], [-8.102, 2.609, 4.657], [-8.102, 0.622, 4.732], [-4.858, 2.62, 4.633], [-4.868, 0.649, 4.644], [-4.934, 5.2, 6.449], [-1.504, 5.207, 6.478], [-8.135, 5.192, 6.575], [-4.872, 3.23, 6.544], [-8.136, 3.21, 6.574], [-1.571, 3.233, 6.578], [-3.231, 0.658, 7.214], [-6.5, 2.558, 7.411], [-3.229, 2.614, 7.402], [-6.489, 0.577, 7.515], [-9.71, 2.564, 7.551], [-9.717, 0.571, 7.649], [-3.181, 5.106, 8.888], [-6.4, 5.133, 9.33], [-6.451, 3.131, 9.303], [-3.217, 3.181, 9.376], [-0.102, 5.164, 9.516], [-0.035, 3.129, 9.487], [-4.68, 0.453, 10.138], [-4.89, 2.39, 10.182], [-1.863, 0.458, 10.271], [-8.06, 3.099, 10.39], [-1.624, 2.401, 10.392], [-8.028, 0.099, 10.54], [-3.407, 4.718, 11.583], [-4.8, 3.31, 11.919], [-1.916, 3.379, 12.08], [-7.458, 2.683, 12.182], [-7.713, 0.739, 12.476], [-5.13, 0.702, 13.607], [-0.357, 0.79, 13.596], [-5.987, 3.309, 13.579], [-2.699, 0.86, 13.756], [-1.402, 3.419, 14.036], [-8.565, 4.667, 15.071], [-8.609, 2.072, 15.18], [-3.831, 4.651, 15.373], [-3.877, 2.101, 15.408], [-6.301, 0.778, 16.092], [-1.326, 0.797, 16.226], [-0.136, 3.411, 17.05], [-7.457, 3.393, 17.079], [-2.568, 3.394, 17.144], [-5.024, 3.395, 17.179], [-8.614, 0.78, 18.065], [-3.824, 0.775, 18.076], [-6.234, 2.092, 18.987], [-1.353, 2.087, 18.968], [-6.236, 4.695, 18.986], [-1.354, 4.702, 18.967], [-8.666, 3.397, 19.917], [-3.782, 3.394, 19.938], [-7.436, 0.793, 20.861], [-2.58, 0.778, 20.843], [-5.012, 0.777, 20.853], [-0.149, 0.785, 20.854], [-6.249, 3.404, 21.764], [-1.336, 3.392, 21.764], [-3.798, 4.683, 22.693], [-8.632, 4.736, 22.725], [-3.811, 2.098, 22.677], [-8.643, 2.068, 22.752], [-6.131, 0.798, 23.688], [-1.449, 0.773, 23.63]]}, "structure_relaxed_in_r2scan": {"lattice_angstrom": [[0.0, 5.226, 0.0], [-9.716, 0.0, 0.0], [-1.931, 0.764, 37.03]], "species": ["Zn", "Zn", "Zn", "Zn", "Zr", "Zr", "Zn", "Zn", "Zn", "Zn", "O", "O", "Zr", "O", "O", "Zr", "Zn", "O", "Zn", "Zn", "O", "O", "O", "O", "O", "Zn", "Zn", "Zn", "Zn", "O", "Zn", "O", "Zn", "O", "Zn", "O", "Zn", "O", "Zn", "O", "Zn", "O", "Zn", "O", "Zn", "O", "Zn", "O", "Zn", "O", "Zn", "O", "Zn", "O", "Zn", "O", "Zn", "O", "Zn", "O", "Zn", "O", "Zn", "O", "Zn", "O", "Zn", "O", "Zn", "O", "Zn", "O", "Zn", "O", "Zn", "O", "Zn", "Zn", "Zn", "O", "O", "O", "O", "Zn", "Zn", "O", "Zn", "O", "Zn", "Zn", "O", "O", "Zn", "O", "O", "Zn", "O", "Zn", "Zn", "O", "Zr", "O", "O", "O", "Zr", "Zn", "Zn", "Zr", "Zn", "Zr", "Zn", "Zn", "Zn", "Zn", "Zr", "Zr", "Zn", "Zn", "Zn", "Zn", "Zr", "Zr", "Zn", "Zn", "Zn", "Zn", "Zr", "Zr", "Zn", "Zn", "Zn", "Zn", "Zr", "Zr", "Zn", "Zn", "Zn", "Zn", "Zr", "Zr"], "cartesian_positions_angstrom": [[-7.937, 2.636, -12.463], [-3.067, 2.62, -12.433], [-0.692, 2.559, -12.46], [-5.521, 2.651, -12.429], [-6.74, 5.25, -11.287], [-1.874, 0.036, -10.859], [-9.261, 3.912, -10.706], [-9.071, 1.331, -10.71], [-4.349, 1.261, -10.609], [-4.261, 3.859, -10.619], [-7.78, 4.441, -9.537], [-5.95, 0.888, -9.354], [-6.675, 2.75, -9.504], [-0.555, 0.908, -9.25], [-2.992, 0.95, -9.218], [-1.748, 2.616, -9.0], [-9.729, 5.197, -7.592], [-0.223, 3.209, -7.557], [-3.239, 5.208, -7.502], [-6.484, 0.018, -7.609], [-3.073, 3.22, -7.459], [-6.464, 3.206, -7.471], [-8.122, 0.616, -6.651], [-4.854, 0.59, -6.584], [-1.613, 0.607, -6.516], [-8.205, 2.609, -6.616], [-4.795, 2.572, -6.59], [-1.597, 2.536, -6.253], [-4.862, -0.005, -4.683], [-4.847, 3.23, -4.73], [-1.619, 0.033, -4.635], [-1.618, 3.304, -4.553], [-8.094, 0.016, -4.714], [-8.116, 3.243, -4.756], [-6.478, 2.62, -3.74], [-6.478, 0.64, -3.74], [-3.239, 2.62, -3.74], [-3.239, 0.64, -3.74], [0.0, 2.62, -3.74], [0.0, 0.64, -3.74], [-3.239, 0.008, -1.87], [-3.239, 3.253, -1.87], [0.0, 0.008, -1.87], [0.0, 3.253, -1.87], [-6.478, 0.008, -1.87], [-6.478, 3.253, -1.87], [-4.858, 2.62, -0.935], [-4.858, 0.64, -0.935], [-1.619, 2.62, -0.935], [-1.619, 0.64, -0.935], [-8.097, 2.62, -0.935], [-8.097, 0.64, -0.935], [-1.619, 0.008, 0.935], [-1.619, 3.253, 0.935], [-8.097, 0.008, 0.935], [-8.097, 3.253, 0.935], [-4.858, 0.008, 0.935], [-4.858, 3.253, 0.935], [-3.239, 2.62, 1.87], [-3.239, 0.64, 1.87], [0.0, 2.62, 1.87], [0.0, 0.64, 1.87], [-6.478, 2.62, 1.87], [-6.478, 0.64, 1.87], [0.0, 0.008, 3.74], [0.0, 3.253, 3.74], [-6.478, 0.008, 3.74], [-6.478, 3.253, 3.74], [-3.239, 0.008, 3.74], [-3.239, 3.253, 3.74], [-1.614, 2.625, 4.666], [-1.604, 0.647, 4.661], [-8.104, 2.61, 4.671], [-8.101, 0.621, 4.73], [-4.858, 2.618, 4.641], [-4.868, 0.648, 4.638], [-4.925, 5.199, 6.453], [-1.497, 5.209, 6.482], [-8.13, 5.192, 6.588], [-4.867, 3.231, 6.535], [-8.134, 3.209, 6.575], [-1.562, 3.235, 6.572], [-3.223, 0.659, 7.213], [-6.494, 2.555, 7.417], [-3.223, 2.616, 7.405], [-6.48, 0.576, 7.515], [-9.707, 2.562, 7.568], [-9.715, 0.57, 7.658], [-3.157, 5.128, 8.906], [-6.367, 5.136, 9.341], [-6.436, 3.139, 9.291], [-3.202, 3.19, 9.346], [-0.098, 5.165, 9.542], [-0.029, 3.132, 9.495], [-4.653, 0.481, 10.146], [-4.866, 2.416, 10.183], [-1.854, 0.476, 10.299], [-8.046, 3.125, 10.389], [-1.631, 2.424, 10.397], [-8.011, 0.073, 10.537], [-3.403, 4.742, 11.627], [-4.809, 3.354, 11.901], [-1.93, 3.394, 12.087], [-7.42, 2.653, 12.148], [-7.698, 0.72, 12.478], [-5.132, 0.73, 13.626], [-0.354, 0.767, 13.597], [-6.01, 3.313, 13.578], [-2.684, 0.88, 13.809], [-1.461, 3.408, 14.061], [-8.564, 4.626, 15.034], [-8.61, 2.086, 15.146], [-3.863, 4.646, 15.373], [-3.906, 2.13, 15.405], [-6.351, 0.747, 16.064], [-1.3, 0.797, 16.252], [-0.159, 3.41, 17.033], [-7.483, 3.376, 17.106], [-2.584, 3.407, 17.146], [-5.055, 3.396, 17.184], [-8.604, 0.771, 18.088], [-3.865, 0.786, 18.034], [-6.253, 2.096, 19.027], [-1.358, 2.081, 18.974], [-6.254, 4.683, 19.027], [-1.364, 4.704, 18.972], [-8.696, 3.391, 19.978], [-3.789, 3.392, 19.922], [-7.45, 0.792, 20.925], [-2.587, 0.775, 20.855], [-5.023, 0.772, 20.877], [-0.16, 0.779, 20.901], [-6.257, 3.398, 21.852], [-1.355, 3.393, 21.841], [-3.802, 4.687, 22.727], [-8.645, 4.741, 22.801], [-3.82, 2.103, 22.68], [-8.671, 2.057, 22.83], [-6.127, 0.798, 23.764], [-1.472, 0.766, 23.706]]}}], "notes_on_the_results": {"notes": ["in cell 1 one or more of the contact's atoms have at least four O neighbours, as in their oxide, which the mixed layer's thickness can miss; the barrier is that of this reacted interface", "at electron barriers under 0.37 eV the Fermi level is inside r²SCAN's own conduction band, whose electrons may hold the barrier up", "in its cell the two crystals have mixed, so the interface isn't abrupt: the barrier there is that of the mixed layer found, and not of the contact's own crystal and face, and the interface energy includes the heat of that reaction, as far as this thin cell and short search let it go", "the search could add or remove atoms at the chemical potentials given, as if from a reservoir, and the interface energy includes what that gained; had the two crystals been their only source, with pure elements left over, the same cells would give −0.04 J/m², or less if those elements reacted in turn"]}, "run_times": ["structure search with the learned potential PET-MAD (140 atoms): 687 s on 16 vCPUs (AMD EPYC).", "r²SCAN relaxation in our DFT code (140 atoms): 227 s on 16 vCPUs (AMD EPYC).", "r²SCAN single point in our DFT code (140 atoms): 730 s on 16 vCPUs (AMD EPYC)."]}